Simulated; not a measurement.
{"material": "amorphous Ni₆₃Ti₂₁P₁₆", "nominal_atomic_percent": {"Ni": 63.0, "P": 16.0, "Ti": 21.0}, "how_its_cells_were_made": "The learned potential PET-MAD-S 1.6 cooled 6 melts of about 100 atoms (starting temperature 1600 to 1800 K) at 18 to 20 K/ps, with its pressure corrected to DFT's, to 45% of their starting temperature, and then to 300 K in a few ps. VASP, in r²SCAN at one k-point, without spin, then relaxed each glass's atoms and volume at 0 K. So fast a quench leaves more disorder than a real glass has, and the composition may really crystallise or unmix.", "cell": "Number 4 of 6. One cell's values scatter about the glass's.", "atoms_in_the_cell": {"Ni": 63, "P": 16, "Ti": 21}, "structure": {"method": "A learned potential's quench, relaxed in r²SCAN by VASP.", "cubic_cell_side_angstrom": 10.574, "positions_angstrom": {"Ni": [[7.32, 8.19, 2.48], [7.51, 8.93, 6.47], [0.3, 8.25, 8.03], [3.15, 8.19, 3.61], [2.22, 4.94, 6.95], [2.89, 3.46, 5.32], [4.3, 3.34, 10.13], [3.92, 2.31, 1.83], [6.4, 2.18, 4.07], [9.99, 1.1, 7.37], [8.5, 0.06, 1.55], [4.96, 1.39, 8.34], [2.66, 0.1, 0.58], [0.12, 6.65, 5.98], [3.2, 1.34, 6.55], [2.1, 0.91, 2.84], [4.79, 4.07, 3.81], [6.71, 2.21, 9.66], [5.76, 8.48, 0.55], [3.36, 10.19, 4.95], [6.55, 0.01, 2.99], [8.7, 5.2, 6.24], [0.28, 0.6, 0.73], [0.54, 4.29, 5.22], [7.47, 3.2, 5.85], [2.77, 5.05, 0.58], [1.2, 6.65, 1.74], [1.94, 4.02, 9.24], [5.91, 8.83, 4.59], [1.25, 2.75, 7.2], [4.35, 9.92, 9.68], [9.07, 1.26, 5.13], [8.2, 5.57, 8.6], [0.93, 8.85, 10.35], [8.42, 9.57, 4.15], [0.23, 7.89, 3.82], [1.9, 8.44, 5.84], [7.53, 6.72, 0.45], [8.8, 3.81, 10.07], [1.55, 9.18, 2.07], [2.71, 8.53, 8.57], [3.94, 1.76, 4.1], [9.24, 6.35, 2.27], [6.57, 10.09, 8.72], [1.44, 6.49, 9.7], [4.93, 6.26, 0.45], [5.08, 6.62, 4.51], [6.4, 0.16, 0.47], [9.16, 2.44, 1.45], [3.71, 3.34, 7.75], [1.57, 10.38, 7.21], [1.92, 2.63, 0.62], [3.65, 6.09, 2.56], [7.43, 7.89, 8.79], [6.51, 4.43, 0.13], [5.23, 2.39, 6.14], [3.93, 7.32, 6.63], [0.13, 2.4, 9.42], [4.75, 4.87, 6.15], [8.95, 9.66, 8.39], [4.98, 7.87, 8.83], [8.5, 2.99, 8.0], [10.29, 0.23, 3.22]], "P": [[4.6, 1.24, 0.05], [1.84, 6.9, 7.45], [8.32, 4.55, 1.42], [9.71, 3.02, 6.21], [5.08, 7.88, 2.58], [6.19, 6.1, 9.26], [0.35, 10.51, 9.05], [8.95, 7.28, 7.25], [1.41, 9.72, 4.15], [7.93, 9.09, 0.01], [6.74, 5.05, 4.93], [0.54, 2.3, 2.28], [8.26, 1.46, 3.2], [5.45, 0.37, 4.95], [4.63, 4.36, 1.58], [0.25, 5.69, 3.61]], "Ti": [[8.7, 1.07, 9.81], [2.58, 6.11, 4.83], [2.51, 1.41, 8.97], [10.02, 9.52, 5.92], [0.28, 4.52, 0.67], [6.12, 3.85, 8.0], [10.53, 4.79, 8.1], [3.16, 7.95, 0.53], [1.2, 1.57, 5.08], [8.89, 3.92, 3.77], [3.79, 5.67, 8.73], [4.57, 9.72, 7.13], [6.3, 6.76, 6.79], [7.27, 0.9, 6.95], [9.68, 7.1, 9.98], [9.8, 8.69, 1.7], [6.52, 5.71, 2.58], [2.21, 3.93, 3.03], [8.37, 7.16, 4.59], [4.37, 10.33, 2.31], [6.46, 2.43, 1.6]]}}, "density": {"method": "The volume that VASP's r²SCAN gave after the learned potential's quench.", "known_error": "Against 31 measured amorphous metals it was 3% high on average, and its root-mean-square error in a change was 9%.", "g_per_cm3": 7.3}, "resistivity": {"method": "Calculated by the Kubo–Greenwood formula, in r²SCAN without spin, by our plane-wave PAW DFT code, at 500 eV on a shifted 3×3×3 mesh. The formula's delta function is broadened to a half-width of 0.1 eV at 1/e of its height. The conductivity is averaged over the axes. The structure is VASP's relaxed one, with no thermal motion, so the temperature enters only by the Fermi function. Spin–orbit coupling, localisation beyond the cell, and a real sample's impurities, voids and surfaces are left out.", "known_error": "It narrowly missed our bar on 93 measured amorphous metals with under 40% of Mn, Fe and Co. It was about 10% low on average, and the root-mean-square error of the logarithm was 26% (32% among films), against 53% for one constant. By a split made afterwards, the 71 that are based on transition metals give 21% against 28%, with 83% of clearly different pairs in the right order, where our bar is 85%. All ten that measure over 300 µΩ cm came out at 0.4 to 0.7 of that. Only one of the 93 held nitrogen, and none was a boride or phosphide of an early transition metal.", "at_300_k_microohm_cm": 180.0, "at_other_broadenings_microohm_cm": {"0.05 eV": 188.0, "0.2 eV": 174.0, "0.4 eV": 173.0}, "notes_on_the_results": {"cautions": ["Among the checked alloys that were calculated at 100 to 200 µΩ cm, one constant did as well as this method (22%), so a small difference from another such alloy may not be real."]}}, "density_of_states": {"method": "Our sums over the same levels, in r²SCAN without spin, by our plane-wave PAW DFT code, each broadened by exp(−x²/s²) with s = 0.15 eV, and counting both spins.", "known_error": "It wasn't checked against measurements. A measured Sommerfeld coefficient is larger than the bare one, by the electrons' coupling to vibrations and spins.", "at_the_fermi_level_per_ev_and_atom": 0.68}, "run_times": ["r²SCAN ground state and Kubo–Greenwood sums in our DFT code (100 atoms): 196 s on 16 vCPUs (AMD EPYC)."]}